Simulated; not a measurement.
{"property": "capture of carriers at a defect's level", "host": "Hf₀.₅Zr₀.₅O₂ in hafnia's polar orthorhombic form, with Hf and Zr in alternate (001) planes", "formula": "HfZrO4", "space_group": "Pc", "defect": "Mg on a site of Hf next to Ti on a site of Hf", "symbol": "Mg_Hf–Ti_Hf", "level": "(-2/-3)", "series": ["Capture at the levels of Mg_Hf–Ti_Hf in Hf₀.₅Zr₀.₅O₂ in hafnia's polar orthorhombic form, with Hf and Zr in alternate (001) planes", "Capture at the (-2/-3) level of Mg_Hf in Hf₀.₅Zr₀.₅O₂ in hafnia's polar orthorhombic form, with Hf and Zr in alternate (001) planes, alone and with a neighbouring defect", "Capture at the (-2/-3) level of Ti_Hf in Hf₀.₅Zr₀.₅O₂ in hafnia's polar orthorhombic form, with Hf and Zr in alternate (001) planes, alone and with a neighbouring defect"], "method": "Every value is calculated by DFT, and not measured, in our plane-wave PAW DFT code. Each is under its method's name: the screened hybrid HSE06; DD-r²SCAN, which is r²SCAN with a share of 1/ε∞ = 0.205 of unscreened exact exchange; the middle-range hybrid HISS; or plain r²SCAN, whose gap is too narrow. The cell has 144 sites, on r²SCAN's lattice, with one mean-value k-point and smooth cutoffs centred on 510 eV (HSE06 and HISS) and 540 eV (DD-r²SCAN and r²SCAN). Each charge's start came from a search of many sites, shapes and spins in r²SCAN and HSE06, on an earlier build. HSE06 relaxed those starts. To find two states that a downhill path joins, one charge's structure is then given the other charge and relaxed. Each method relaxed both states at those spins, and followed each along the line through the minima, with closed shells kept unpolarised. Lower electronic states were searched for at both minima's structures, and not at the other points. The points take a looser SCF tolerance than the default, which moved a test's energy by under 0.2 meV. Where the carrier leaves its orbital on the defect, the difference of the two curves is extended as a straight line. Levels have Kumagai and Oba's correction (Phys. Rev. B 89, 195205), and count from that method's own band edges. The ions beyond the cell are added, as a second vibration that a point charge displaces, to the relaxation energies, Huang–Rhys factors, light, barriers and cross-sections. Cross-sections follow Alkauskas, Yan and Van de Walle (Phys. Rev. B 90, 075202), on each method's anharmonic curves. All take HSE06's electron–phonon coupling with the bands within 26 meV of the edge, uncorrected for the cell's charge, and a point charge's Sommerfeld factor at HSE06's harmonic mean mass. That analysis is by our own code. There is no spin–orbit coupling, dispersion term, vibrational entropy or narrowing of the gap by vibrations.", "lab_check": {"result": "This kind missed most of the marks that were set before it was compared with measurements. Only its levels passed. The figures are HSE06's, mostly for Si, Ge and GaN, and no gate oxide or silicon nitride was checked.", "levels": "Passed in HSE06 and DD-r²SCAN, and missed in the other two. 55 of 57 were found, and missed by 0.13 eV on average (10% of the gap), and by up to 0.67. DD-r²SCAN's missed by 0.13, HISS's by 0.18 and r²SCAN's by 0.28. Differences within a host missed by 0.14 eV, which is 90% of their mean size, though those over 0.2 eV had the right sign in 93% of pairs. The only three in oxides (Ga₂O₃ and ZnO) were all about 0.4 eV too shallow (34 to 71% of their depth). HSE06's gaps of GaN and AlN are 8% too narrow, and the other hybrids' 5 to 16% too wide. Oxides' gaps may be further off.", "relaxation_energies": "Missed. 20 were too large by 0.17 eV on average (53% of the measured mean), as an offset and not a factor, and the other hybrids' were larger still. In GaN about 0.07 eV of that comes from how the measured ones are defined. Changes within a host were good to 28%, and those over 0.1 eV had the right sign in 96% of pairs. Ten phonon energies were 37% too low, largely as they leave out the ions beyond the cell.", "light": "Missed. All 16 energies were too low, by 0.45 eV on average (17%; DD-r²SCAN's missed by 12% and HISS's by 11%) and by up to 1.3 in ZnO, though changes over 0.2 eV within a host all had the right sign. Ten widths in GaN were within 11% on average, but their order was unreliable.", "cross_sections": "Missed badly. 30 of 44 got a value. The 16 that release under three times their relaxation energy were off by a median factor of 10, and by up to 10⁵. The other 14 were off by a median factor of about 6,000, and by up to 10¹⁰ or more, nearly all too low, as were all 7 at attractive centres.", "barriers": "Missed. The cross-sections' own had a value for only 11, which missed by 0.02 eV on average, or as much as their size. Of the 16 classical barriers on the curves, 8 were under 0.1 eV, and the rest were 0.12 to 2.3 eV. So a high barrier or a small cross-section here doesn't show that the real capture is slow."}, "known_error": "A random sample, of 69 levels of 25 defects, was repeated in HSE06 in a cell about twice as large, at one k-point. In gaps over 2 eV the levels moved by 0.3% of the gap on average, the relaxation energies by 1.5% of their mean and the barriers by 5% of theirs. In narrower gaps those were 1.3%, 7% and 27%, the last mostly in a few cases. Cross-sections typically moved under twofold, but at worst by over 10⁵ (in Ge). By the later, fuller set of those repeats, about one in nine distances between the minima, and one in seven Huang–Rhys factors, moved by 10% or more. Searching 26 crossings in all coordinates changed their barriers by about 20% of their mean, and lowered 5 by over 0.1 eV. In a small cell, VASP's HSE06 repeated 172 sums of the two relaxation energies to 0.3% of their mean in the wider gaps, and to 0.5% in the narrower. In one more it ended in another electronic state, and was 55% higher. A barrier that rests on an extended curve is rough. Searching 61 defects again, with three times the random moves, found a lower state at 7 of their 183 stable charges (4%).", "definitions": "Q is the mass-weighted distance along the straight line from the higher charge's minimum (x = 0) to the lower's (x = 1). A charge's relaxation energy is its energy at the other's structure above its own minimum. Its phonon energy is from the cell's curvature along Q about that minimum, and its Huang–Rhys factor counts the phonons in its relaxation. A barrier on the curves is the least classical energy at which the two states meet, with the carrier at its band's edge. Tunnelling or a crossing off the line can make a real activation energy far lower, and a repulsive centre's field adds to it. Marcus's is (released − λ)²/4λ, for the mean relaxation energy λ, where the two are within twofold. A capture is inverted if it releases more than the final charge's relaxation energy. Light's energies are vertical ones, between the level and that band's edge. They're given where they lie in the gap and both charges keep the carrier on the defect, and don't show that it glows. A width is at half height, for a Gaussian. It takes one vibration along the line for all those in the cell, and so is narrower than they would give wherever soft and stiff ones both take part. A cross-section is for direct capture by many phonons alone, into one final structure, and is the coefficient over √(3kT/m), with the density-of-states mass. It leaves out capture through excited or hydrogen-like states, other vibrations, Auger capture and light, so a real one can be far larger. The carrier is taken to be in its band, though many oxides trap holes by themselves. A host's atom between the sites, with an empty site beside it, has sometimes just swung aside by about 1 Å, with its bonds whole. A small v is a vacancy.", "notes_with_values_in_HSE06_unless_they_name_another_method": ["In this host HSE06 traps a hole with no defect, about 0.35 eV from its band's edge. So a defect binds one only by as much as its level is deeper than that.", "Some of these results are doubtful; see the notes after them."], "band_gap_eV": {"HSE06": 5.62, "DD-r²SCAN": 6.33, "HISS": 6.49, "r²SCAN": 4.47}, "level_above_valence_band_eV": {"HSE06": 4.16, "DD-r²SCAN": 4.44, "HISS": 4.37, "r²SCAN": 3.72}, "distance_between_the_minima_u½Å": {"HSE06": 1.98, "DD-r²SCAN": 1.97, "HISS": 2.07, "r²SCAN": 1.76}, "longest_move_of_an_atom_Å": {"HSE06": 0.16, "DD-r²SCAN": 0.16, "HISS": 0.18, "r²SCAN": 0.14}, "part_of_each_relaxation_energy_from_ions_beyond_the_cell_eV": 0.29, "states": [{"charge": -2, "net_spin_μB": 0, "structure_in_HSE06": "One Mg lies on a 7-fold site of Hf, with 7 O at 2.05 to 2.54 Å. One Ti lies on a 7-fold site of Hf, with 7 O at 1.77 to 2.58 Å. Those two atoms are 3.69 Å apart.", "relaxation_energy_eV": {"HSE06": 1.14, "DD-r²SCAN": 1.17, "HISS": 1.27, "r²SCAN": 0.98}, "phonon_energy_meV": {"HSE06": 46, "DD-r²SCAN": 47, "HISS": 47, "r²SCAN": 46}, "Huang_Rhys_factor": {"HSE06": 22.0, "DD-r²SCAN": 22.0, "HISS": 24.0, "r²SCAN": 19.0}}, {"charge": -3, "net_spin_μB": 1, "structure_in_HSE06": "One Mg lies on a 7-fold site of Hf, with 7 O at 2.06 to 2.61 Å. One Ti lies on a 7-fold site of Hf, with 7 O at 1.94 to 2.52 Å. Those two atoms are 3.64 Å apart.", "relaxation_energy_eV": {"HSE06": 1.15, "DD-r²SCAN": 1.18, "HISS": 1.31, "r²SCAN": 0.9}, "phonon_energy_meV": {"HSE06": 42, "DD-r²SCAN": 43, "HISS": 43, "r²SCAN": 42}, "Huang_Rhys_factor": {"HSE06": 24.0, "DD-r²SCAN": 24.0, "HISS": 27.0, "r²SCAN": 18.0}}], "electron_capture": {"reaction": "Mg_Hf–Ti_Hf(-2) + e⁻ → Mg_Hf–Ti_Hf(-3)", "centre": "repulsive", "energy_released_eV": {"HSE06": 1.46, "DD-r²SCAN": 1.9, "HISS": 2.13, "r²SCAN": 0.75}, "barrier_on_the_curves_eV": {"HSE06": 0.02, "r²SCAN": 0.01}, "Marcus's_barrier_eV": {"HSE06": 0.02, "DD-r²SCAN": 0.11, "HISS": 0.14, "r²SCAN": 0.01}, "emitted_light_eV": {"HSE06": 0.31, "DD-r²SCAN": 0.71, "HISS": 0.82}, "its_width_at_0_K_eV": {"HISS": 0.62}, "absorbed_light_that_frees_the_carrier_eV": {"HSE06": 2.6, "DD-r²SCAN": 3.07, "HISS": 3.4, "r²SCAN": 1.73}, "direct_multiphonon_cross_section_at_300_K_cm²": {"HSE06": 6.4e-18, "DD-r²SCAN": 7.7e-19, "HISS": 4.9e-19, "r²SCAN": 7.4e-18}, "its_range_among_the_hybrids_in_decades": 1.1, "in_HSE06": {"coupling_eV_per_u½Å": 0.05, "coupling_taken_at": "Mg_Hf–Ti_Hf(-3)", "Sommerfeld_factor_at_300_K": 0.0004, "coefficient_at_300_K_cm³_per_s": 5.6e-11, "cross_section_cm²": {"150 K": 5.7e-19, "450 K": 2e-17}, "its_activation_energy_near_300_K_eV": 0.08}}, "hole_capture": {"reaction": "Mg_Hf–Ti_Hf(-3) + h⁺ → Mg_Hf–Ti_Hf(-2)", "centre": "attractive", "energy_released_eV": {"HSE06": 4.16, "DD-r²SCAN": 4.44, "HISS": 4.37, "r²SCAN": 3.72}, "barrier_on_the_curves_eV": {"HSE06": "over 2.5", "DD-r²SCAN": "over 2.5", "HISS": "over 2.5"}, "Marcus's_barrier_eV": {"HSE06": 1.98, "DD-r²SCAN": 2.26, "HISS": 1.84, "r²SCAN": 2.04}, "emitted_light_eV": {"HSE06": 3.02, "DD-r²SCAN": 3.27, "HISS": 3.1, "r²SCAN": 2.73}, "its_width_at_0_K_eV": {"HSE06": 0.56, "DD-r²SCAN": 0.57, "HISS": 0.59, "r²SCAN": 0.54}, "absorbed_light_that_frees_the_carrier_eV": {"HSE06": 5.31, "DD-r²SCAN": 5.62, "HISS": 5.67}, "doubts_on_the_cross_section": "In HSE06 the capture releases over three times its relaxation energy, where one vibration gives far too little, and other routes usually take over. An attractive centre often captures much faster through its hydrogen-like states.", "direct_multiphonon_cross_section_at_300_K_cm²": {"HSE06": "under 1e-24", "DD-r²SCAN": "under 1e-24", "HISS": "under 1e-24", "r²SCAN": "under 1e-24"}, "in_HSE06": {"coupling_eV_per_u½Å": 0.012, "coupling_taken_at": "Mg_Hf–Ti_Hf(-2)", "Sommerfeld_factor_at_300_K": 27.0}}, "agreement_between_methods": {"the_level_lies": {"in the gap's upper half": "HSE06, DD-r²SCAN, HISS and r²SCAN"}, "the_lower_barrier_on_the_curves_is": {"the electron's": "HSE06, DD-r²SCAN, HISS and r²SCAN"}, "the_electron's_capture_is": {"inverted": "HSE06, DD-r²SCAN and HISS", "not inverted": "r²SCAN"}, "the_hole's_capture_is": {"inverted": "HSE06, DD-r²SCAN, HISS and r²SCAN"}, "range_of_λ_among_the_hybrids_as_percent_of_its_mean": 12}, "atoms_in_HSE06": {"orbital_that_takes_the_carrier": "By Löwdin's projections at x = 0.5 and one k-point, which can make like atoms differ, it has 84% on Ti1 (mostly d), and 1% on the half of the atoms that is furthest from the defect.", "bonds_and_near_distances_that_change_most_Å_from_-2_to_-3": ["O1–Mg1 2.349 → 2.170", "Zr1–O1 2.213 → 2.039", "O1–Ti1 1.772 → 1.942", "O2–Ti1 1.945 → 2.078", "Zr1–O13 2.304 → 2.433", "O5–Ti1 2.070 → 2.194"], "columns": "atom | place at x = 0, in Å from the defect's middle | move to x = 1, in Å | moments at x = 0 and 1, in μB | Bader charges likewise", "nearest_atoms": ["Mg1 | -1.35 -1.25 0.04 | 0.06 0.03 0.00 | 0.00 0.00 | 1.77 1.77", "Ti1 | 1.35 1.25 -0.04 | -0.01 0.03 0.00 | 0.00 0.88 | 2.40 2.09", "O1 | 0.48 -0.07 -0.83 | -0.10 -0.12 -0.04 | 0.00 0.01 | -1.25 -1.38", "O2 | 1.80 0.37 1.63 | 0.02 -0.02 0.11 | 0.00 0.01 | -1.32 -1.36", "O3 | 3.04 0.38 -0.76 | 0.01 -0.02 -0.05 | 0.00 0.01 | -1.34 -1.37", "O4 | -2.28 0.35 -0.84 | -0.02 0.01 0.01 | 0.00 0.00 | -1.42 -1.41", "O5 | 2.23 2.64 -1.30 | 0.10 0.10 -0.06 | 0.00 0.01 | -1.37 -1.39", "O6 | -0.02 2.33 1.08 | -0.09 0.03 0.06 | 0.00 0.01 | -1.37 -1.38", "O7 | -0.81 -0.33 1.84 | -0.01 0.01 0.03 | 0.00 0.00 | -1.38 -1.39", "O8 | -2.77 -2.32 1.17 | 0.01 0.01 -0.01 | 0.00 0.00 | -1.41 -1.41", "O9 | -0.28 -2.62 -1.34 | 0.00 -0.09 0.00 | 0.00 0.00 | -1.43 -1.42", "O10 | -0.08 -2.71 1.22 | 0.00 0.01 0.00 | 0.00 0.00 | -1.39 -1.40", "O11 | 2.57 2.73 1.21 | -0.03 -0.02 -0.03 | 0.00 0.00 | -1.37 -1.38", "O12 | -3.06 -2.44 -1.43 | 0.00 0.00 -0.01 | 0.00 0.00 | -1.37 -1.37", "Zr1 | 0.93 -1.31 -2.61 | -0.04 0.05 0.08 | 0.00 0.01 | 2.74 2.73", "O13 | 2.54 -2.32 -3.90 | 0.02 -0.02 -0.01 | 0.00 0.00 | -1.39 -1.39"]}, "curves_in_HSE06": {"columns": "x | Q in u½Å | the cell's energy in eV above its own minimum, of Mg_Hf–Ti_Hf(-2) | of Mg_Hf–Ti_Hf(-3). Brackets mark a point that the curve leaves out, as one charge's electrons are changing their state there or before it, and a dash one that wasn't obtained.", "points": ["-1.44 | -2.84 | 2.632 | –", "-1.10 | -2.17 | 1.427 | –", "-0.75 | -1.48 | 0.624 | (2.338)", "-0.39 | -0.77 | 0.158 | 1.679", "0.00 | 0.00 | 0.000 | 0.863", "0.25 | 0.49 | 0.059 | 0.480", "0.50 | 0.99 | 0.228 | 0.211", "0.75 | 1.48 | 0.496 | 0.052", "1.00 | 1.98 | 0.858 | 0.000", "1.41 | 2.78 | 1.635 | 0.139", "1.85 | 3.65 | 2.728 | 0.604", "2.28 | 4.51 | 4.093 | 1.411", "2.73 | 5.39 | 5.796 | 2.616"]}, "host_crystal": {"primitive_cell_Å": ["0.0000 5.0511 0.0000", "-0.0077 0.0000 5.0781", "5.2654 0.0000 -0.0080"], "supercell_matrix": [[-2, 1, -1], [1, -2, -1], [-1, -2, 1]], "nearest_image_Å": 12.5, "means_over_directions_in_r²SCAN": {"optical_permittivity": 4.88, "static_permittivity": 23.6, "mean_longitudinal_optical_phonon_meV": 83}, "masses_of_one_band_and_valley_in_HSE06": {"electron": {"density_of_states": 1.8, "harmonic_mean": 1.8}, "hole": {"density_of_states": 2.5, "harmonic_mean": 1.7}}}, "notes_on_the_results": {"notes_with_values_in_HSE06_unless_they_name_another_method": ["This Mg_Hf–Ti_Hf(-3) lies 0.04 eV above the lowest that was found at that charge. The level between the two charges' lowest states is at 4.12 eV from the valence band's edge.", "In the search for starts this pair at -3 lay above its separated parts at every Fermi level, so there it isn't bound, and would last only while they can't move."]}, "run_times": ["HSE06 relaxation and search for lower electronic states in our DFT code, 3 runs (144 atoms): 44 to 52 s each on one H100.", "HSE06 in our DFT code: both charges' relaxations, the points of both curves, and the searches for lower electronic states (144 atoms): 261 s on one H100.", "HSE06 relaxation of the perfect supercell, and band edges in the primitive cell, in our DFT code (144 atoms): 24 s on one H200.", "HSE06 electron–phonon couplings with the band edges in our DFT code (144 atoms): 177 s on one H100.", "DD-r²SCAN in our DFT code: both charges' relaxations, the points of both curves, and the searches for lower electronic states (144 atoms): 292 s on one H100.", "DD-r²SCAN relaxation of the perfect supercell, and band edges in the primitive cell, in our DFT code (144 atoms): 24 s on one H200.", "HISS in our DFT code: both charges' relaxations, the points of both curves, and the searches for lower electronic states (144 atoms): 373 s on one H100.", "HISS relaxation of the perfect supercell, and band edges in the primitive cell, in our DFT code (144 atoms): 34 s on one H200.", "r²SCAN in our DFT code: both charges' relaxations, the points of both curves, and the searches for lower electronic states (144 atoms): 1,039 s on 32 vCPUs (AMD EPYC 9755).", "r²SCAN relaxation of the perfect supercell, and band edges in the primitive cell, in our DFT code (144 atoms): 17 s on 32 vCPUs (AMD EPYC)."]}